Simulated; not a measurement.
{"formula": "Sr3CaS4", "space_group": "P4/mmm", "property": "lattice thermal conductivity", "of": {"temperature_K": 300}, "method": {"name": "the phonons' Boltzmann equation with three-phonon, four-phonon and isotope scattering, and wave-like tunnelling between branches, on forces from r²SCAN+rVV10", "program": "Our DFT code, phono3py 4.13 and FourPhonon 1.3, with our own scripts for the force constants", "known_error": "In our test of r²SCAN near 300 K on 44 crystals that are bonded in three dimensions, it lay typically 13% above single crystals' measured values and 50% above polycrystals', and one in ten was off by a factor of 2."}, "notes": ["Sr and Ca are ordered here on sites with like surroundings, over which a real sample may mix them at random. The conductivity is the ordered model's. Scattering by disorder is left out, so the disordered alloy's may be several times lower, above all where it mixes unlike masses.", "The conductivity is a mean over directions, for the perfect lattice as it is at 0 K, whether or not that survives to this temperature.", "The force constants were fitted to the forces in 90 randomly displaced supercells, with Born charges found by perturbation theory in our DFT code with r²SCAN.", "The strongest bonds set the cubic forces' share, which says little of a loosely held atom.", "The carriers' medians are weighted by the heat that each mode carries, and that of the free path needn't be the product of the other two. These medians follow whichever modes still carry the heat, so more scattering can raise them.", "Branches are counted from the lowest at each wavevector.", "The phonons' mesh has 1,445 wavevectors, and a listed mode's share of the heat is that of all its equivalent wavevectors together. The modes nearest Γ also stand for the longer waves that the mesh misses, so their shares, and those of the lowest frequencies, depend on the mesh.", "Tunnelling between branches is in the conductivity, and is left out of the shares of the heat and of the medians.", "The grains' walls are taken to scatter every phonon. The values by axis within one grain include tunnelling.", "An element's sites are numbered in the order in which the structure lists them.", "Wavevectors q are in the reciprocal axes of the conventional cell.", "The remaining notes are on the crystal's structure and ground state.", "The gap in r²SCAN+rVV10 is typically 20 to 30% too narrow, by our tests."], "values": {"conductivity_W_per_m_K": 9.2, "conductivity_by_axis_W_per_m_K": {"a": 10, "b": 10, "c": 7.1}, "isotopically_pure_conductivity_W_per_m_K": 9.3, "conductivity_in_100_nm_grains_W_per_m_K": 5.2, "conductivity_by_axis_within_one_100_nm_grain_W_per_m_K": {"a": 6.0, "b": 6.0, "c": 3.7}, "frequency_below_which_heat_is_carried_in_100_nm_grains_cm-1": {"50%": 88, "90%": 147}, "percent_of_heat_by_the_lowest_three_branches_in_100_nm_grains": 50, "lattice_thermal_diffusivity_mm2_per_s": 6.2, "isochoric_heat_capacity_MJ_per_m3_K": 1.49, "heat_carriers": {"median_free_path_nm": 42, "median_speed_km_per_s": 2.7, "median_lifetime_ps": 15, "percent_of_heat_capacity_that_carries_half_the_heat": 1.9}, "frequency_below_which_heat_is_carried_cm-1": {"50%": 65, "90%": 131}, "percent_of_heat_by_frequency_cm-1": {"0 to 20": 16, "20 to 40": 18, "40 to 60": 13, "60 to 80": 14, "80 to 100": 16, "100 to 120": 10, "120 to 140": 6, "140 to 160": 3, "over 160": 4}, "percent_of_heat_by_branch": {"1": 36, "2": 17, "3": 13, "4": 6, "5": 5, "6": 3, "7 to 24": 18}, "modes_that_carry_the_most_heat": [{"branch": 1, "at": "q = (1/17, 0, 0)", "equivalent_wavevectors": 4, "frequency_cm-1": 14, "speed_km_per_s": 2.9, "lifetime_ps": 660, "percent_of_heat": 5.5}, {"branch": 1, "at": "q = (1/17, 1/17, 1/5)", "equivalent_wavevectors": 8, "frequency_cm-1": 25, "speed_km_per_s": 2.8, "lifetime_ps": 250, "percent_of_heat": 3.5}, {"branch": 1, "at": "q = (1/17, 1/17, 0)", "equivalent_wavevectors": 4, "frequency_cm-1": 19, "speed_km_per_s": 2.8, "lifetime_ps": 470, "percent_of_heat": 3.2}, {"branch": 1, "at": "q = (0, 0, 1/5)", "equivalent_wavevectors": 2, "frequency_cm-1": 16, "speed_km_per_s": 2.8, "lifetime_ps": 460, "percent_of_heat": 2.4}, {"branch": 2, "at": "q = (0, 0, 1/5)", "equivalent_wavevectors": 2, "frequency_cm-1": 16, "speed_km_per_s": 2.8, "lifetime_ps": 460, "percent_of_heat": 2.4}, {"branch": 2, "at": "q = (1/17, 1/17, 0)", "equivalent_wavevectors": 4, "frequency_cm-1": 19, "speed_km_per_s": 2.8, "lifetime_ps": 340, "percent_of_heat": 2.3}, {"branch": 1, "at": "q = (2/17, 1/17, 0)", "equivalent_wavevectors": 8, "frequency_cm-1": 30, "speed_km_per_s": 2.7, "lifetime_ps": 180, "percent_of_heat": 1.9}, {"branch": 1, "at": "q = (2/17, 0, 0)", "equivalent_wavevectors": 4, "frequency_cm-1": 27, "speed_km_per_s": 2.8, "lifetime_ps": 230, "percent_of_heat": 1.4}], "heat_capacity_weighted_anharmonic_linewidth_percent_of_frequency": 1.2, "cubic_forces_at_classical_thermal_displacements_percent_of_harmonic": 17, "four_phonon_percent_of_heat_carrying_phonons_scattering": 8, "tunnelling_percent_of_conductivity": 1}, "structure": {"cell": {"a": 4.203, "c": 11.861}, "sites": [["Sr", "1a", 0, 0, 0], ["Sr", "2h", 0.5, 0.5, 0.2536], ["Ca", "1b", 0, 0, 0.5], ["S", "1c", 0.5, 0.5, 0], ["S", "1d", 0.5, 0.5, 0.5], ["S", "2g", 0, 0, 0.2566]], "relaxed_in": "r²SCAN+rVV10", "starting_structure": "a calculated one from the Open Quantum Materials Database"}, "ground_state": {"method": "r²SCAN+rVV10", "program": "our DFT code", "energy_above_hull_meV_per_atom": 19, "magnetic_order": "none"}, "repeats": [{"of": "the phonons' Boltzmann equation", "report": ["Lattice thermal conductivity at 300 K: 9.15 W/(m K), as a mean over directions. phono3py solved the phonons' Boltzmann equation with three-phonon and isotope scattering, and FourPhonon's rates of four-phonon scattering. The force constants were fitted to the forces of VASP's r²SCAN+rVV10 in 90 randomly displaced supercells, with Born charges found by perturbation theory in our DFT code with r²SCAN. VASP repeated the displaced supercells, on our DFT code's structure, and its restoring forces differ by 0.3%. The whole fit was made again, to its forces alone.", "It is 10.2 in the plane of a and b, and 7.08 along c.", "The heat capacity is 1.49 MJ/(m³ K). In displacements as large as classical thermal motion's, the cubic forces are 17% of the harmonic ones. The strongest bonds set that figure, which says little of a loosely held atom. Over all the modes, most of which carry little heat, the phonons' widths are on average 1.2% of their frequencies. Four-phonon collisions make 8% of the scattering of those that carry the heat.", "Half of the heat is carried by phonons below 65 cm⁻¹, and nine tenths below 131, in a spectrum that reaches 321. Half is carried by free paths of over 43 nm, in modes that hold 1.9% of the heat capacity. Half is carried by phonons that are faster than 2.7 km/s, and half by those that live longer than 15 ps. These medians follow whichever modes still carry the heat, so more scattering can raise them.", "It would be 13% higher without four-phonon scattering, 1% higher with one isotope of each element, and the same by relaxation times, which treat every collision as resisting the flow. Tunnelling between modes gives 1% of it, or 0.11 W/(m K), which is left out of the shares of the heat above. Our own correction for the longest sound waves, which phono3py's mesh samples poorly, gives 9% of it. In grains of 100 nm, whose walls scatter every phonon, it is 5.21 W/(m K), or 57% as much.", "Any Born charges are our DFT code's, and the same programs solved the Boltzmann equation for both."], "run_times": {"this_calculation": ["phono3py and FourPhonon, phonon Boltzmann transport with three-phonon scattering and randomly sampled four-phonon processes, after a fit of force constants to given forces (8 atoms, 1,445 three-phonon q-points): 3.0 min on 16 vCPUs (AMD EPYC)."]}}], "notes_on_the_results": {"notes": ["The conductivity would be 13% higher without four-phonon scattering, and unchanged in the relaxation-time approximation.", "Our own correction for the longest sound waves, which phono3py's mesh samples poorly, gives 9% of the conductivity.", "By the fitted force constants, the lowest optical mode at Γ is 65 cm⁻¹, moving the atoms mostly perpendicular to c, with 78% of its kinetic energy on Sr (78% on Sr2) and 22% on S (22% on S3); and the lowest mode of the waves that double the cell, at Z, is 38 cm⁻¹, moving the atoms mostly perpendicular to c, with 75% of its kinetic energy on Sr (38% on Sr1 and 37% on Sr2) and 25% on S (13% on S1 and 12% on S3). Under 40 cm⁻¹ the fit can be off by tens of cm⁻¹, and can hide a weak instability. A mode can be low because its atoms are heavy, so these shares needn't show which atom is held most loosely.", "A separate calculation of its harmonic spectrum, by frozen waves, found no imaginary mode at its own wavevectors."]}, "run_times": {"this_property": ["Our DFT code, r²SCAN+rVV10 single point, 80 runs: from 6 s (32 atoms, 8 k-points) to 27 s (40 atoms, 8 k-points) on 16 vCPUs, summing to 16 min.", "Our DFT code, r²SCAN+rVV10 single point, 14 runs (24 atoms, 12 k-points): 14 to 27 s each on 4 vCPUs (Intel Xeon), summing to 5.1 min.", "Our DFT code, r²SCAN DFPT permittivity and Born charges with their ground state (8 atoms, 100 k-points, further k-points of its own for the field's response): 17 s on 16 vCPUs (Intel Xeon).", "phono3py and FourPhonon, phonon Boltzmann transport with three-phonon scattering and randomly sampled four-phonon processes, after a fit of force constants to given forces (8 atoms, 1,445 three-phonon q-points): 3.7 min on 16 vCPUs (AMD EPYC)."]}}